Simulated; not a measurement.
{"formula": "HfPt", "space_group": "Cmcm", "property": "relaxed structure and ground state", "method": {"name": "vdW-DF3-opt2", "program": "VASP 6.6.1", "in_general": "The crystal is relaxed with density functional theory in VASP, a plane-wave PAW code, using vdW-DF3-opt2, a nonlocal van der Waals functional, with spin. DFT starts from a learned potential's guess (PET-MAD or PET-OMat) where that lies near the starting structure, and from the starting structure too where the guess goes far. A few collinear magnetic orders are tried wherever a moment survives, and the relaxation keeps the starting symmetry unless such an order lowers it. All this is at 0 K, for perfectly ordered crystals, without zero-point energy, spin–orbit coupling or a Hubbard U. VASP gives the energies, forces and stresses, and our own optimiser moves the atoms and the cell, with the stress corrected for the finite cutoff."}, "structure": {"cell": {"a": 3.374, "b": 10.281, "c": 4.275}, "sites": [["Hf", "4c", 0, 0.1423, 0.25], ["Pt", "4c", 0, 0.4072, 0.25]], "relaxed_in": "vdW-DF3-opt2", "starting_structure": "a calculated one from the Materials Project", "before_relaxation": {"space_group": "Cmcm", "cell": {"a": 3.37, "b": 10.32, "c": 4.263}, "sites": [["Hf", "4c", 0, 0.1423, 0.25], ["Pt", "4c", 0, 0.4069, 0.25]]}}, "values": {"volume_Å3_per_atom": 18.54, "density_g_per_cm3": 16.73, "formation_energy_eV_per_atom": -1.142, "band_gap_eV": 0.0, "magnetic_order": "none"}, "notes_on_the_results": {"notes": ["Relaxed HfPt: space group Cmcm, 4 atoms in the primitive cell, 18.54 Å³ per atom, 16.73 g/cm³", "Neighbours: Hf has 7 Pt (1 at 2.72, 4 at 2.77 and 2 at 2.95 Å) and 6 Hf (2 at 3.37 and 4 at 3.51 Å). Pt has 7 Hf (1 at 2.72, 4 at 2.77 and 2 at 2.95 Å) and 2 Pt at 2.87 Å.", "Formation energy: −1.142 eV per atom, from hcp Hf (space group P6_3/mmc) and fcc Pt (space group Fm-3m).", "Magnetism: no moments. No lower state came from starting with parallel spins.", "Band gap (vdW-DF3-opt2): none, so it is a metal. The density of states at the Fermi level, averaged over about 0.1 eV, is 0.42 per eV per atom."]}, "run_times": {"this_calculation": ["VASP, vdW-DF3-opt2 single point, 3 runs (4 atoms, light settings): from 29 s (320 k-points) to 40 s (320 k-points, spin-polarised) on 16 vCPUs (AMD EPYC), summing to 1.7 min.", "The learned potential PET-OMat, finite-difference Hessian to precondition DFT's relaxation, 2 runs (4 atoms): 11 to 16 s each on 4 vCPUs (AMD EPYC).", "VASP, vdW-DF3-opt2 relaxation, 2 runs (4 atoms): 2.0 min (240 k-points, 4 steps) and 4.1 min (1,536 k-points, 3 steps) on 16 vCPUs (AMD EPYC).", "VASP, vdW-DF3-opt2 single point with band energies (4 atoms, 576 k-points, bands at 261 k-points): 73 s on 16 vCPUs (AMD EPYC).", "Together these used 2.5 vCPU-hours."]}}